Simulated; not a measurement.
{"formula": "La2Pt3Zn4In", "space_group": "P-4m2", "property": "plasma frequency and Fermi velocity", "method": {"name": "r²SCAN", "program": "The DFT code and BoltzTraP2 26.3.1", "known_error": "In our tests on 28 metals, its plasma frequencies missed the measured ones by 13% in the median and were mostly too high, most of all in the magnets Fe and FeSn, at 1.7 and 2.6 times the measured."}, "notes": ["BoltzTraP2 interpolated the bands from 1632 irreducible k-points. The sums over the Fermi surface are at 300 K, without spin–orbit coupling. The plasma frequency is Drude's, unscreened. All electrons are taken to have one mean free path λ, which isn't calculated. Correlations that make electrons heavier are left out."], "values": {"plasma_frequency_eV": 4.44, "rms_fermi_velocity_1e5_m_per_s": 5.17, "resistivity_times_mean_free_path_1e-16_ohm_m2": 13.7, "lowest_plasma_frequency_eV": 2.83, "highest_plasma_frequency_eV": 5.06, "resistivity_times_mean_free_path_along_best_axis_1e-16_ohm_m2": 10.7, "resistivity_times_mean_free_path_along_worst_axis_1e-16_ohm_m2": 31.8}, "structure": {"cell": {"a": 4.183, "c": 11.4}, "sites": [["La", "2g", 0, 0.5, 0.2611], ["Pt", "1a", 0, 0, 0], ["Pt", "2g", 0, 0.5, 0.6342], ["Zn", "1c", 0.5, 0.5, 0.5], ["Zn", "1d", 0, 0, 0.5], ["Zn", "2g", 0, 0.5, 0.8574], ["In", "1b", 0.5, 0.5, 0]], "relaxed_in": "r²SCAN", "starting_structure": "a calculated one from the Alexandria database"}, "ground_state": {"method": "r²SCAN", "program": "dft", "energy_above_hull_meV_per_atom": 64, "magnetic_order": "none"}, "notes_on_the_results": {"notes": ["The plasma frequency is 5.06 eV in the ab plane and 2.83 along c, with a root mean square of 4.44. On their own k-mesh, these sums have 0.56 states per eV and atom at the Fermi level.", "The resistivity times λ is 10.7 × 10⁻¹⁶ Ω m² in the ab plane and 31.8 along c, with a harmonic mean of 13.7."]}, "run_times": {"this_property": ["r²SCAN single point with band energies (10 atoms, 256 k-points, bands at 50 k-points): 34 s on 4 vCPUs (AMD EPYC).", "r²SCAN single point with band energies, 9 runs (10 atoms, 256 k-points): from 11 s (bands at 105 k-points) to 38 s (bands at 816 k-points) on 16 vCPUs (AMD EPYC), summing to 4.1 min.", "BoltzTraP2, band interpolation and Boltzmann transport, 5 runs (10 atoms, 9 bands): from 4 s (50 irreducible k-points) to 23 s (1,632 irreducible k-points) on 4 vCPUs (AMD EPYC), summing to 47 s.", "Together these used 71 vCPU-minutes."]}}